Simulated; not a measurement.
{"formula": "Ag4Zn8In", "space_group": "Pmm2", "property": "relaxed structure and formation energy", "method": {"name": "r²SCAN", "program": "dft", "known_error": "On alloys and other crystals with few anions or none in our tests, it missed measured formation enthalpies by 0.05 eV per atom and volumes by 1.5% on average. Its competing phases and elements may have used any of our builds. Put on one zero, their energies agreed within 0.13 meV per atom in nine of ten, but about one magnetic run in fifty ended in another state."}, "notes": ["A learned potential took the relaxation's first steps, and DFT finished it. No distortion of lower symmetry was looked for, except any that an order of spins or orbitals brings, so the crystal may be unstable against one.", "The hull is built from a list of measured and predicted phases of these elements, in the same method. Most of those were relaxed by a learned potential and then loosely by DFT, which in a few left the potential's cell as it was.", "In our tests the cohesive energies of 22 transition metals missed by 0.4 eV per atom on average, and a compound carries its elements' errors in proportion.", "The states at the Fermi level are averaged over about 0.1 eV.", "A label such as Ag1 counts that element's sites, in the structure's order.", "The formation energy is relative to fcc Ag, hcp Zn and tetragonal In.", "Our list of phases has no other structure of this formula, so none was compared."], "structure": {"cell": {"a": 2.824, "b": 4.352, "c": 17.31}, "sites": [["Ag", "1a", 0, 0, 0], ["Ag", "1b", 0, 0.5, 0.1876], ["Ag", "1c", 0.5, 0, 0.4221], ["Ag", "1d", 0.5, 0.5, 0.6214], ["Zn", "1a", 0, 0, 0.2836], ["Zn", "1a", 0, 0, 0.5579], ["Zn", "1b", 0, 0.5, 0.4723], ["Zn", "1b", 0, 0.5, 0.8991], ["Zn", "1c", 0.5, 0, 0.1414], ["Zn", "1c", 0.5, 0, 0.8617], ["Zn", "1d", 0.5, 0.5, 0.0467], ["Zn", "1d", 0.5, 0.5, 0.3268], ["In", "1a", 0, 0, 0.7193]], "relaxed_in": "r²SCAN", "before_relaxation": {"source": "a calculated one from the Alexandria database", "space_group": "Pmm2", "cell": {"a": 2.852, "b": 4.497, "c": 17.313}, "sites": [["Ag", "1a", 0, 0, 0], ["Ag", "1b", 0, 0.5, 0.1856], ["Ag", "1c", 0.5, 0, 0.4208], ["Ag", "1d", 0.5, 0.5, 0.6205], ["Zn", "1a", 0, 0, 0.2814], ["Zn", "1a", 0, 0, 0.557], ["Zn", "1b", 0, 0.5, 0.4724], ["Zn", "1b", 0, 0.5, 0.8947], ["Zn", "1c", 0.5, 0, 0.141], ["Zn", "1c", 0.5, 0, 0.8612], ["Zn", "1d", 0.5, 0.5, 0.044], ["Zn", "1d", 0.5, 0.5, 0.3271], ["In", "1a", 0, 0, 0.7179]]}}, "values": {"formation_energy_eV_per_atom": 0.004, "energy_above_hull_meV_per_atom": 51, "cohesive_energy_eV_per_atom": 1.97, "band_gap_eV": 0.0, "states_at_fermi_level_per_eV_per_atom": 0.24, "unenhanced_sommerfeld_coefficient_mJ_per_K2_per_mol_of_atoms": 0.56, "density_g_per_cm3": 8.35, "volume_Å3_per_atom": 16.37, "magnetic_order": "none", "dimensions_of_bonding": 3, "is_polar": true, "nearest_neighbours_Å": {"Zn–Zn": 2.63, "Ag–Zn": 2.71, "Zn–In": 2.79}, "neighbours": {"Ag1, Ag2 and Ag3": "10 Zn at 2.71 to 2.83 Å and 2 Ag at 2.82 Å [anticuboctahedron]", "Ag4": "6 Zn (4 at 2.82 and 2 at 2.94 Å), 2 Ag at 2.82 Å and 4 In at 3.10 Å", "Zn1 and Zn8": "8 Zn at 2.70 to 2.89 Å and 4 Ag at 2.73 to 2.79 Å [anticuboctahedron]", "Zn2": "4 Zn (2 at 2.63 and 2 at 2.82 Å), 6 Ag (2 at 2.74 and 4 at 2.82 Å) and 1 In at 2.79 Å", "Zn3": "6 Zn (2 at 2.63, 2 at 2.82 and 2 at 2.89 Å) and 6 Ag (4 at 2.74 and 2 at 2.94 Å) [anticuboctahedron]", "Zn4": "8 Zn (4 at 2.67, 2 at 2.82 and 2 at 2.92 Å) and 2 Ag at 2.79 Å", "Zn5 and Zn7": "6 Ag at 2.71 to 2.83 Å and 6 Zn at 2.72 to 2.92 Å [anticuboctahedron]", "Zn6": "6 Zn (4 at 2.67 and 2 at 2.82 Å), 2 Ag at 2.78 Å and 2 In at 2.84 Å", "In": "3 Zn (1 at 2.79 and 2 at 2.84 Å), 2 In at 2.82 Å and 4 Ag at 3.10 Å"}, "lowest_mixture_of_other_formulas": [{"formula": "AgZn2", "space_group": "Fd-3m", "share_of_atoms": 0.731, "formation_energy_eV_per_atom": -0.048, "structure_is_by_analogy": true}, {"formula": "AgZn5", "space_group": "P-62m", "share_of_atoms": 0.154, "formation_energy_eV_per_atom": -0.032, "structure_is_from": "OQMD"}, {"formula": "AgIn2", "space_group": "Fm-3m", "share_of_atoms": 0.115, "formation_energy_eV_per_atom": -0.066, "structure_is_by_analogy": true}], "energy_above_that_mixture_meV_per_atom": 51}, "notes_on_the_results": {"notes": ["The AgIn₂ in the mixture lies 19 meV per atom below a measured form, which is in space group I4/mcm (COD 1509415).", "No lower state came from starting with parallel spins."]}, "run_times": {"relaxation_and_ground_state": ["The learned potential PET-MAD, first guess at the structure, which DFT may not use (13 atoms): 8 s on 4 vCPUs (AMD EPYC).", "r²SCAN single point, 5 runs (13 atoms): from 24 s (168 k-points, light settings) to 60 s (384 k-points) on 4 vCPUs (Intel Xeon), summing to 3.4 min.", "r²SCAN relaxation, 2 runs (13 atoms, 5 steps): 16 s (196 k-points) and 27 s (384 k-points) on 16 vCPUs (Intel Xeon).", "r²SCAN single point with band energies (13 atoms, 224 k-points, bands at 220 k-points): 69 s on 16 vCPUs (Intel Xeon).", "Together these used 44 vCPU-minutes."]}}